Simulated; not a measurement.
{"formula": "MgNi2", "space_group": "P6_3/mmc", "property": "magnetocrystalline anisotropy and orbital moments", "method": {"name": "r²SCAN with spin–orbit coupling, in the projected form, by second variation, summed by tetrahedra, without the spins' canting", "program": "dft", "known_error": "On 20 ferromagnetic metals in our tests, given their measured structures and orders, it had the measured easy direction for 16 and the anisotropy constant within a factor of two for 10, but another order can reverse its sign. r²SCAN has no unique form for spins that can tilt. On 60 random magnets with small cells, in the DFT code but with smearing, older PAW data and coarser k-meshes, the spin–orbit part in its multicollinear form, which we trust less, differed from the projected form's by a median of 21%, and had the other sign for 6."}, "notes": ["The anisotropy field is 2K/M, the magnetic hardness is √(K/μ₀M²), and the bound on the energy product is for a coercivity as large as that field.", "The anisotropy is for 0 K, and includes the dipolar energy. We haven't tested the orbital moments against measurements.", "An element's sites are numbered as they come in the structure.", "The remaining notes are on the crystal's structure and ground state.", "A crystal with this formula and space group has been made, but this one began from another, predicted structure, and needn't have the same arrangement of atoms."], "caution": "The crystal's structure or ground state is in some doubt; see the notes after the results.", "values": {"anisotropy_constant_MJ_per_m3": 0.11, "anisotropy_energy_meV_per_magnetic_atom": 0.013, "easy_axis": "c", "direction_is_clear_of_the_k_point_error": true, "anisotropy_field_T": 1.1, "magnetic_hardness_parameter": 1.43, "bound_on_the_energy_product_kJ_per_m3": 13, "spin_magnetisation_T": 0.26, "orbital_moments_μB": {"spins along c": {"Ni1": 0.039, "Ni2": 0.03}, "spins along a": {"Ni1": 0.037, "Ni2": 0.033}}}, "structure": {"cell": {"a": 4.778, "c": 7.788}, "sites": [["Mg", "4f", "1/3", "2/3", 0.0638], ["Ni", "2a", 0, 0, 0], ["Ni", "6h", 0.8306, 0.6612, 0.25]], "relaxed_in": "r²SCAN", "starting_structure": "a calculated one from the Alexandria database"}, "ground_state": {"method": "r²SCAN", "program": "dft", "energy_above_hull_meV_per_atom": 0, "magnetic_order": "ferromagnetic", "kind_of_order_is_decided_in_this_method": false}, "notes_on_the_results": {"notes": ["Spin–orbit coupling is added to the collinear state by second variation. In r²SCAN the spin moments within atomic spheres are Ni1 0.59, Ni2 0.45 μB.", "The easy axis is c. Spins at right angles to it, along a, cost 0.0130 meV per magnetic atom more, so K = 0.108 MJ/m³, to within about 0.050 from the k-points and how they are summed.", "In meV per magnetic atom, the energy along a less that along c is made of +0.0149 from spin–orbit coupling in second variation with smearing, −0.0022 from removing the smearing and +0.0003 from the dipolar fields between the atoms (without a sample's shape). Half the change in each element's spin–orbit energy is Mg +0.0000, Ni +0.0168. That splits what two elements cause together equally between them, and would add up to the first part if second order were exact.", "Orbital moments are means over a site's atoms, projected on orthogonalised (Löwdin) atomic orbitals, in second variation, and positive where parallel to the atom's spin.", "The dipolar part is summed over the spin density of the run without spin–orbit coupling. It leaves out each atom's field on itself, taking an atom to be all the points that lie nearest to it.", "In its projected form, r²SCAN sees the spin density only along the direction that is being tested, so a tilt of the spins away from that direction has no exchange field. Symmetry lets the spins cant when they lie along some of these directions. The projected form leaves out the energy of that canting, which can exceed the whole anisotropy, and reverse its sign.", "The finest k-mesh has 2,560 points. The directions' energies are summed on it by tetrahedra, which have no smearing but converge more slowly with the k-mesh. The density, the spin and orbital moments and the elements' shares have a Gaussian smearing of 0.1 eV. The PAW data and the cutoff, of 528 eV, are the defaults of the DFT code.", "The remaining notes are on the crystal's structure and ground state.", "The magnetic order is undecided, since the lowest states are too close to rank with confidence. DFT often gives a metal weak moments that the real one lacks, so this one's may not be real."]}, "run_times": {"this_property": ["r²SCAN single point (12 atoms, 320 k-points, spin-polarised): 22 s on 4 vCPUs (Intel Xeon).", "NumPy and SciPy, dipolar sum over the spin density: 5 s on 4 vCPUs (Intel Xeon).", "r²SCAN single point with force-theorem magnetic anisotropy, continued from the converged state (12 atoms, 320 k-points, 2,560-point k-mesh for the non-self-consistent bands, spin-polarised): 2.5 min on 4 vCPUs (Intel Xeon).", "Together these used 12 vCPU-minutes."]}}